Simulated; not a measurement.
{"formula": "Y6MnSn2S14", "space_group": "P3", "property": "band gap", "method": {"name": "HSE06, without phonons or spin–orbit coupling, but for the values that name the coupling", "program": "dft", "known_error": "In our tests on eight chalcogenides of divalent manganese, HSE06 missed the measured gap by 0.3 eV on average, and was about 1 eV too narrow in the one oxide."}, "notes": ["Whether the gap is direct is judged in the zone of the magnetic cell, which is twice as large as the crystal's primitive cell and folds its bands.", "That is with the moments along c, and is only an estimate, since a magnet's band edges may be other states in the two methods.", "The remaining notes are on the crystal's structure and ground state.", "r²SCAN can choose the wrong magnetic order, or give one to a crystal that really has none."], "caution": "The crystal's structure or ground state is in some doubt; see the notes after the results.", "structure": {"cell": {"a": 9.696, "c": 6.235}, "sites": [["Y", "3d", 0.1541, 0.3581, 0], ["Y", "3d", 0.3632, 0.2098, 0.5124], ["Mn", "1a", 0, 0, 0.328], ["Sn", "1b", "1/3", "2/3", 0.4386], ["Sn", "1c", "2/3", "1/3", 0.9504], ["S", "1b", "1/3", "2/3", 0.8204], ["S", "1c", "2/3", "1/3", 0.3305], ["S", "3d", 0.1105, 0.2503, 0.5842], ["S", "3d", 0.0819, 0.5596, 0.2591], ["S", "3d", 0.2498, 0.1375, 0.1055], ["S", "3d", 0.5199, 0.0817, 0.7702]], "relaxed_in": "r²SCAN", "starting_structure": "a guess, made by putting other elements into a known structure and scaling its cell"}, "values": {"band_gap_eV": 2.5, "gap_type": "indirect, but nearly direct", "least_direct_gap_eV": 2.51, "band_gap_with_spin_orbit_eV": 2.5}, "ground_state": {"method": "r²SCAN", "program": "dft", "energy_above_hull_meV_per_atom": 29, "band_gap_eV": 1.65, "band_gap_with_spin_orbit_eV": 1.65, "magnetic_order": "antiferromagnetic"}, "notes_on_the_results": {"notes": ["Spin–orbit coupling doesn't change the gap in r²SCAN on this structure, and so is taken not to change HSE06's.", "The remaining notes are on the crystal's structure and ground state.", "The crystal's relaxation moved far from the starting structure."]}, "run_times": {"this_property": ["HSE06 single point with band energies (46 atoms, 9 k-points, bands at 5 k-points, spin-polarised): 3.4 min on 32 vCPUs (AMD EPYC)."]}}